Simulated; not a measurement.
{"what": "Modifying a surface, as before an etch: O replaced by 2 F, on bare Cu₂O(111)", "coverage": "12 exchanges in the cell, which is 9.7 per nm², or 3 for each (1×1) cell of the unreconstructed face", "series": "The coverage changes, through 1, 3, 6, 9 and 12 in the cell.", "method": "Plane-wave PAW DFT in our DFT code, with a smooth cutoff centred on 570 eV, a Γ-centred 2×2 mesh, a dipole correction, and Gaussian smearing of 0.02 eV, extrapolated to zero. Slabs and gases were relaxed in r²SCAN+rVV10. RPBE, rev-vdW-DF2 and HSE06 are single points on the r²SCAN+rVV10 structures and lattice, and of those only rev-vdW-DF2 has dispersion. The cell keeps the untreated lattice, so a modified layer can be strained. Energies have no zero-point, thermal or spin–orbit terms, and none is a barrier. Each slab's energy had a search for lower electronic states, spin-polarised ones included (a lighter one in HSE06). Each gas is the lowest of a few shapes, in each functional's own lowest spin, which needn't be the measured ground state.", "starting_surface": "Cu₆₄O₃₂, over 124.0 Å². The slab was cut from the bulk crystal, with 4 trilayers, of which the lowest 2 are held. Its back is bare and relaxed. This is the stoichiometric face, whose singly bonded Cu have sunk sideways, 1.6 Å from their sites, and move easily. A face without them may be more stable, and wasn't tried.", "search": "Basin hopping with short anneals, on the learned potentials PET-MAD-XS and PET-MAD-S (1.6), which have no spin, tried 19,315 structures, with the added atoms on the surface, in its bonds and beneath it. From the lowest, 400 more were tried on another learned potential. The lowest structures at a neighbouring coverage (after a further search) were also tried here, first on a learned potential. The surface's own atoms could move, but none was added or lost beyond the exchange, which fixes only the net composition. A structure didn't count if a molecule had come off, if two like added atoms had bonded, if one lay among the held atoms, or if it stood over 6 Å above the starting top. DFT calculated 20 of them and relaxed 14, with PET-MAD-S choosing the optimiser's steps. DFT ranked them without spin, apart from the few that had a search for lower states, and then tried 8 of the others again with spin. The lowest in this cell needn't be the real surface's form, nor one that it can reach.", "known_errors": "This surface's values haven't been checked against measurements. On elemental metals, r²SCAN+rVV10 overbound 14 measured adatoms by a mean 12% of their bonds (0.41 eV), and RPBE erred by 5%. Against nine measured enthalpies of reactions among main-group gases, the bare electronic energies were off by a mean 2% (0.16 eV) in r²SCAN+rVV10, 8% in RPBE, 5% in rev-vdW-DF2 and 2% in HSE06. Against four of tungsten's fluorides, which also lack spin–orbit coupling, r²SCAN+rVV10 overbound by a mean 7% (0.9 eV). Removal energies haven't been checked against measurements, and aren't etch rates. They can jump by several eV between coverages, with how well the hole heals. Of about 1,600 whose remaining atoms another calculation also reached, a fifth were over 10% lower with the rest in its lowest known form. RPBE's removal energies can be far below the others'. In one test each on Si, TiN and HfO₂, relaxing the slabs in RPBE at its own volume raised them by 1, 5 and 19% (up to 0.65 eV), which closed under a fifth of that difference. A second search, twice as hard and from another seed, ended over 0.05 eV a cell above or below the first in 3 of 78 plain overlayers, and in 33 of 76 rebuilt layers. Those 33 differed by a median 3% of the mean reaction energy (0.04 eV), and four by over 10%. On the same structures and one k-point, VASP differed from our DFT code by a mean 0.7% in both 173 reaction energies (0.01 eV) and 100 removal energies (0.03 eV). Lower structures can still have been missed. A rebuilt layer's shift of levels depends on the structure that its search ended in, which all the methods share. In 76 such layers a second search moved it by a mean 22% (0.24 eV) in r²SCAN+rVV10, and by up to 2 eV, with a change of sign. It moved 78 plain overlayers' shifts by a mean 4%, and seven of those by 0.05 to 0.5 eV. ", "doubts": ["Some of these results are doubtful; see the notes after them."], "lowest_structure_in_r²SCAN+rVV10": "Back bonds broken in the cell, besides those of the atoms that were exchanged: 21. Added atoms that lie beneath a neighbour: 14. Atoms other than H, N, O, S and halogens that lie over 1.2 Å from the starting places that they best match: 17 Cu (up to 2.2 Å). With so many moved, another matching of the atoms could give far fewer broken and new bonds. New bonds among the surface's own atoms: 23 Cu–Cu and 1 Cu–O.", "reaction_energies_eV (negative is downhill)": [{"reaction": "O(surface) + 2 HF(g) → 2 F(surface) + H₂O(g)", "mean_from_the_starting_surface": {"r²SCAN+rVV10": -0.59, "RPBE": -0.07, "rev-vdW-DF2": -0.24, "HSE06": -0.31}, "methods_on_its_sign": "they agree", "mean_from_9_to_12_in_the_cell": {"r²SCAN+rVV10": 0.12, "RPBE": 0.25, "rev-vdW-DF2": 0.09, "HSE06": 0.23}}, {"reaction": "O(surface) + F₂(g) → 2 F(surface) + 1/2 O₂(g)", "mean_from_the_starting_surface": {"r²SCAN+rVV10": -3.73, "RPBE": -3.11, "rev-vdW-DF2": -3.24, "HSE06": -3.51}, "methods_on_its_sign": "they agree"}], "taking_off_an_atom": {"about": "The energy to take one atom of the surface into the gas, alone or with ligands from within 5 Å. PET-MAD-S ranked up to 12 unlike atoms that have enough within that reach, mostly with only their own and the nearest others, and DFT relaxed what the easiest of those left behind. That had no further search, so each value is an upper bound on its reaction's energy in this cell. A lone atom was taken from a modified site. Bonds and moves are net changes, since a like atom can drop into the hole. Only these products were tried.", "from_this_surface": [{"leaves_as": "CuF(g)", "its_unpaired_electrons_in_r²SCAN+rVV10": 0, "energy_eV": {"r²SCAN+rVV10": 3.59, "RPBE": 2.16, "rev-vdW-DF2": 2.99, "HSE06": 2.12}, "methods_on_the_sign": "they agree", "bonds_cut": {"Cu–Cu": 4, "Cu–F": 3}, "net_bonds_gained_by_the_rest": {"Cu–Cu": 2, "Cu–F": -1}, "its_ligands": "It had 1 of its 1 ligand already.", "atoms_tried": 9, "largest_move_of_the_rest_Å": 2.17, "doubts": ["Some of these results are doubtful; see the notes after them."], "notes_on_the_results": {"doubts": ["It has little or no gap in r²SCAN+rVV10, and the mesh was chosen for a slab with one."]}}]}, "the_modified_layer": {"about": "All in r²SCAN+rVV10, as means over each group. For the surface's own atoms, two numbers are the values before and after the modification. Bonds are judged by distance. A back bond joins two of the starting surface's atoms, other than H and terminal groups, and counts as broken once it's 25% longer or another atom has gone into it. ICOHP (more negative for a stronger covalent bond, and not a bond energy) and the bond order ICOBI come from our DFT code's own, still provisional projection, and compare only between bonds of the same elements. Bader's charges are left out where their basins are in doubt. Löwdin's depend on the projection, and show only trends.", "added_atoms": [{"atoms": "10 F, bonded to 3 Cu, with at least one of those over 0.6 Å above it", "height_over_those_Å": -0.12, "Bader_charge_e": -0.75, "Löwdin_charge_e": -0.67, "F–Cu": {"length_Å": 2.046, "range_Å": [1.9, 2.34], "ICOHP_eV": -1.27, "ICOBI": 0.14}}, {"atoms": "8 F, bonded to 3 Cu", "height_over_those_Å": 0.77, "Bader_charge_e": -0.72, "Löwdin_charge_e": -0.65, "F–Cu": {"length_Å": 2.033, "range_Å": [1.85, 2.24], "ICOHP_eV": -1.35, "ICOBI": 0.15}}, {"atoms": "4 F, bonded to 2 Cu, with at least one of those over 0.6 Å above it", "height_over_those_Å": 0.3, "Bader_charge_e": -0.75, "Löwdin_charge_e": -0.66, "F–Cu": {"length_Å": 1.951, "range_Å": [1.84, 2.17], "ICOHP_eV": -1.75, "ICOBI": 0.18}}, {"atoms": "2 F, bonded to 2 Cu", "height_over_those_Å": 1.04, "Bader_charge_e": -0.69, "Löwdin_charge_e": -0.62, "F–Cu": {"length_Å": 1.878, "ICOHP_eV": -2.11, "ICOBI": 0.25}}], "lowest_and_highest_added_atom_over_the_starting_top_Å": [-3.86, 1.28], "mean_distance_to_the_nearest_like_added_atom_Å": {"F": 2.66}, "the_surface's_atoms": [{"atoms": "4 Cu, bonded to 1 F of the added atoms", "rise_Å": -0.01, "Bader_charge_e": [0.56, 0.58], "change_of_Löwdin_charge_e": 0.01, "back_bonds_an_atom": {"before": 6.5, "kept": 5.2, "broken": 0.2, "lost_in_the_exchange": 1.0, "new": {"Cu": 1.0}}, "kept_back_bonds": {"to": "Cu, O", "length_Å": [2.649, 2.701], "ICOHP_eV": [-0.9, -0.86], "ICOBI": [0.119, 0.12]}}, {"atoms": "14 Cu, bonded to 2 F of the added atoms", "rise_Å": 0.42, "Bader_charge_e": [0.55, 0.56], "change_of_Löwdin_charge_e": 0.03, "back_bonds_an_atom": {"before": 5.6, "kept": 2.6, "broken": 1.4, "lost_in_the_exchange": 1.6, "new": {"Cu": 2.6}}, "kept_back_bonds": {"to": "Cu, O", "length_Å": [2.674, 2.758], "ICOHP_eV": [-0.83, -0.81], "ICOBI": [0.128, 0.135]}}, {"atoms": "8 Cu, bonded to 3 F of the added atoms", "rise_Å": 0.73, "Bader_charge_e": [0.56, 0.88], "change_of_Löwdin_charge_e": 0.26, "size_of_the_Hirshfeld_moment_μB": [0, 0.19], "back_bonds_an_atom": {"before": 4.2, "kept": 1.8, "broken": 1.0, "lost_in_the_exchange": 1.5, "new": {"Cu": 0.5, "O": 0.1}}, "kept_back_bonds": {"to": "Cu, O", "length_Å": [2.645, 2.821], "ICOHP_eV": [-0.81, -0.54], "ICOBI": [0.14, 0.111]}}, {"atoms": "2 Cu, bonded to 5 F of the added atoms", "rise_Å": 1.15, "Bader_charge_e": [0.63, 1.29], "change_of_Löwdin_charge_e": 0.58, "size_of_the_Hirshfeld_moment_μB": [0, 0.61], "back_bonds_an_atom": {"before": 4.5, "kept": 1.0, "broken": 1.5, "lost_in_the_exchange": 2.0}, "kept_back_bonds": {"to": "Cu", "length_Å": [2.611, 3.189], "ICOHP_eV": [-0.87, -0.03], "ICOBI": [0.168, 0.06]}}], "broken_back_bonds_in_the_cell": 21, "the_cell's_net_and_summed_absolute_moments_μB": {"after": [4.0, 4.0]}}, "levels_eV": {"about": "The edges are the highest filled and lowest empty levels on the mesh, from the vacuum over the top face. The whole slab's are often states of its untreated back, so the upper half's take only levels with a third or more of their weight above about the starting slab's middle, and can jump by 1 eV or more as a level crosses that share. They are a thin slab's, which may be surface states, and aren't the bulk's ionisation energy or electron affinity.", "edges": {"r²SCAN+rVV10": {"before": {"whole_slab": [-5.18, -4.31], "upper_half": [-5.18, -4.31]}, "after": "little or no gap, with the Fermi level at -5.53"}, "HSE06": {"before": {"whole_slab": [-5.82, -3.77], "upper_half": [-5.82, -3.77]}, "after": {"whole_slab": [-5.73, -4.97], "upper_half": [-5.73, -4.97]}}}, "rise_of_the_vacuum_level_over_the_held_atoms'_potential": {"r²SCAN+rVV10": 0.55, "RPBE": 0.71, "rev-vdW-DF2": 0.73, "HSE06": 0.05}}, "other_structures": {"others_that_r²SCAN+rVV10_relaxed_to_within_0.01_to_0.2_eV_a_cell": 4, "some_with_other_sites_or_bonds (which needn't be the next lowest)": [{"r²SCAN+rVV10_energy_above_this_one_eV_a_cell": 0.01, "added_atoms": "10 F bonded to 3 Cu, with at least one of those over 0.6 Å above it; 8 F bonded to 3 Cu; 4 F bonded to 2 Cu, with at least one of those over 0.6 Å above it; 2 F bonded to 2 Cu. Broken bonds of the surface's own: 22. New ones: 20."}, {"r²SCAN+rVV10_energy_above_this_one_eV_a_cell": 0.07, "added_atoms": "8 F bonded to 3 Cu; 8 F bonded to 3 Cu, with at least one of those over 0.6 Å above it; 6 F bonded to 2 Cu, with at least one of those over 0.6 Å above it; 2 F bonded to 2 Cu. Broken bonds of the surface's own: 28. New ones: 26."}, {"r²SCAN+rVV10_energy_above_this_one_eV_a_cell": 0.15, "added_atoms": "9 F bonded to 3 Cu, with at least one of those over 0.6 Å above it; 7 F bonded to 3 Cu; 5 F bonded to 2 Cu, with at least one of those over 0.6 Å above it; 3 F bonded to 2 Cu. Broken bonds of the surface's own: 22. New ones: 20."}]}, "structure": {"about": "Relaxed in r²SCAN+rVV10, in Cartesian Å, and without its 24 deepest atoms.", "cell": [[11.965, 0.0, 0.0], [-5.982, 10.362, 0.0], [0.0, 0.0, 28.0]], "added": ["F 2.49 4.05 11.86", "F 5.48 9.23 11.86", "F -3.45 8.34 11.66", "F 5.52 3.16 11.66", "F 0.97 1.60 11.52", "F 3.96 6.78 11.52", "F 7.17 5.55 11.12", "F 4.18 0.37 11.12", "F -1.93 5.11 10.81", "F 1.06 10.29 10.81", "F 0.80 5.49 10.42", "F 9.78 0.31 10.42", "F -0.68 2.95 10.08", "F 2.32 8.13 10.08", "F 2.03 2.88 9.36", "F 5.02 8.06 9.36", "F 4.67 3.17 9.02", "F -4.30 8.35 9.02", "F 3.03 0.47 8.56", "F 6.03 5.65 8.56", "F 5.71 0.92 7.56", "F -3.26 6.10 7.56", "F 5.66 3.79 6.71", "F -3.32 8.97 6.71"], "others": ["Cu -2.90 6.67 11.09", "Cu 6.08 1.49 11.09", "Cu 0.85 3.61 11.03", "Cu 3.84 8.79 11.03", "Cu 3.85 3.80 10.60", "Cu -5.13 8.98 10.60", "Cu -1.71 8.83 10.53", "Cu 7.27 3.65 10.53", "Cu 5.34 6.01 10.36", "Cu 2.35 0.83 10.36", "Cu -0.10 0.87 10.00", "Cu 2.89 6.05 10.00", "Cu -0.65 6.66 9.84", "Cu 8.33 1.48 9.84", "Cu 9.50 3.62 9.58", "Cu 0.53 8.80 9.58", "Cu -2.46 7.61 8.64", "Cu 6.51 2.43 8.64", "Cu 7.66 4.52 8.32", "Cu -1.31 9.70 8.32", "O 2.70 5.71 8.16", "O -0.29 0.53 8.16", "Cu -0.15 7.62 7.69", "Cu 8.82 2.44 7.69", "Cu 2.52 2.51 7.60", "Cu 5.51 7.69 7.60", "Cu 1.23 4.84 7.40", "Cu 4.22 10.02 7.40", "Cu 4.12 4.75 7.39", "Cu -4.85 9.93 7.39", "Cu -0.31 2.21 7.38", "Cu 2.68 7.39 7.38", "Cu -1.81 4.84 7.33", "Cu 1.18 10.03 7.33", "O -0.28 3.95 6.75", "O 2.71 9.14 6.75", "O 2.84 2.11 5.84", "O -0.15 7.29 5.84", "O 8.82 2.11 5.84", "O 5.83 7.29 5.84", "Cu 2.77 3.87 5.25", "Cu -0.22 9.05 5.25", "Cu 8.75 3.87 5.25", "Cu 5.76 9.05 5.25", "Cu 1.33 1.23 5.21", "Cu -1.66 6.41 5.21", "Cu 7.32 1.23 5.21", "Cu 4.32 6.41 5.21", "Cu 4.33 1.22 5.16", "Cu 1.33 6.40 5.16", "Cu 10.31 1.22 5.16", "Cu 7.32 6.40 5.16", "Cu 0.05 3.68 4.91", "Cu -2.94 8.86 4.91", "Cu 6.03 3.68 4.91", "Cu 3.04 8.86 4.91", "O -0.15 0.39 4.47", "O -3.14 5.58 4.47", "O 5.83 0.39 4.47", "O 2.84 5.58 4.47"]}, "notes_on_the_results": {"doubts": ["It has little or no gap in r²SCAN+rVV10, and the mesh was chosen for a slab with one.", "An added atom is bonded to a held one, so the slab is thin for this layer."]}, "run_times": ["r²SCAN+rVV10 relaxation of the starting surface in our DFT code, with other functionals' single points (96 atoms): 4,288 s on 16 vCPUs (Intel Xeon).", "r²SCAN+rVV10 relaxations of a gas in our DFT code, with other functionals' single points, 5 runs (2 to 3 atoms): 143 to 1,851 s each on 8 vCPUs (AMD EPYC, Intel Xeon).", "relaxations with the treatment undone, on the learned potential PET-MAD-S (1.6): 88 s on 16 vCPUs (Intel Xeon 6975P-C).", "HSE06 single points in our DFT code, from r²SCAN+rVV10's states (96 atoms): 1,711 s on 32 vCPUs (AMD EPYC).", "basin hopping on the learned potentials PET-MAD-XS and PET-MAD-S (1.6), 3 runs (108 atoms): 2,866 to 3,816 s each on 16 vCPUs (AMD EPYC, Intel Xeon).", "random changes to structures, with no calculation, 2 runs: 8 to 10 s each on 4 vCPUs (Intel Xeon).", "relaxations with a learned potential, and not DFT, 3 runs (108 atoms): 5 to 37 s each on one shared H100.", "r²SCAN+rVV10 relaxations of a coverage's candidates in our DFT code, with other functionals' single points, 2 runs (108 atoms): 8,732 to 16,233 s each on 16 vCPUs (AMD EPYC, AMD EPYC 9755).", "r²SCAN+rVV10 relaxations of the surfaces that products leave behind, in our DFT code, with other functionals' single points (106 atoms): 9,795 s on 16 vCPUs (Intel Xeon 6975P-C).", "HSE06 single points in our DFT code, from r²SCAN+rVV10's states (108 atoms): 162 s on one H100."]}